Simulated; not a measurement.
{"formula": "Sr3In(BO3)3", "space_group": "R-3", "property": "surface energy and band edges", "of": {"face": "(0 2 -2 1)", "terminations": ["O, with O (out of 3 O) at 0.25 Å and Sr at 0.40 Å beneath it as cut", "2 O (out of 3 O), with B at 0.43 Å beneath it as cut"]}, "method": {"name": "r²SCAN on a slab", "program": "dft"}, "notes": ["The cut isn't flat, but goes round some atoms.", "The cut breaks 20.9 Sr–O (2.49 to 2.83 Å) and 3.5 In–O (2.14 to 2.19 Å) bonds per nm², for the two new faces together.", "The slab's two sides differ, so its energy and stress are their means, and any pair of numbers is in the order of the terminations.", "The slab is bare and stoichiometric. A learned potential (PET-OMat) chose its cut and starting positions, from which r²SCAN relaxed it, with its middle held.", "The remaining notes are on the crystal's structure and ground state.", "The gap in r²SCAN is typically 20 to 30% too narrow, by our tests."], "caution": "Some of these results are doubtful; see the notes after them.", "values": {"mean_surface_energy_J_per_m2": null, "ionisation_energy_eV": null, "electron_affinity_eV": null}, "structure": {"cell": {"a": 12.188, "c": 9.195}, "sites": [["Sr", "18f", 0.0398, 0.4696, 0.3071], ["In", "3a", 0, 0, 0], ["In", "3b", 0, 0, 0.5], ["B", "18f", 0.0566, 0.1944, 0.2348], ["O", "18f", 0.0055, 0.2634, 0.1825], ["O", "18f", 0.0327, 0.8768, 0.1457], ["O", "18f", 0.0518, 0.1711, 0.383]], "relaxed_in": "r²SCAN", "starting_structure": "a calculated one from the Materials Cloud three-dimensional crystals database, as copied in the data set Massive Atomic Diversity", "slab": {"atoms": 160, "thickness_A": 22.9, "surface_cell": {"a": 9.33, "b": 9.33, "gamma": 98.5}}}, "ground_state": {"method": "r²SCAN", "program": "dft", "energy_above_hull_meV_per_atom": 0, "magnetic_order": "none"}, "notes_on_the_results": {"notes": ["More than 3.5 Å below the face, neighbouring atoms move 0.8 Å against each other as the slab relaxes, so it may no longer be a piece of this crystal. So its figures are unreliable, and none is given as a value."], "on_the_method": {"known_error": "None applies, since it gives no value."}}, "run_times": {"this_property": ["The learned potential PET-OMat, first guess at the structure, which DFT may not use (32 atoms): 13 s on 4 vCPUs (AMD EPYC).", "The learned potential PET-OMat, screening and relaxations of candidate slabs, 6 runs: from 11 s (at most 128 atoms) to 19 min (at most 128 atoms, 12 faces) on 16 vCPUs (AMD EPYC), summing to 40 min.", "r²SCAN relaxation in a fixed cell, 6 runs (cell with vacuum): from 34 s (64 atoms, 6 k-points, 6 steps) to 3.1 min (256 atoms, 3 k-points, 6 steps) on 16 vCPUs (AMD EPYC), summing to 10 min.", "r²SCAN single point, 12 runs: from 11 s (32 atoms, 128 k-points) to 11 min (160 atoms, 36 k-points, cell with vacuum) on 16 vCPUs (AMD EPYC), summing to 26 min.", "r²SCAN single point, 3 runs (32 atoms): from 18 s (30 k-points) to 21 s (36 k-points) on 4 vCPUs (AMD EPYC), summing to 57 s.", "r²SCAN single point with band energies, 3 runs (cell with vacuum): from 64 s (96 atoms, 9 k-points, bands at 17 k-points) to 6.2 min (160 atoms, 16 k-points, bands at 14 k-points) on 16 vCPUs (AMD EPYC), summing to 13 min.", "r²SCAN single point with band energies (32 atoms, 3×3×3 k-mesh, bands at 1 k-point): 13 s on 4 vCPUs (AMD EPYC).", "HSE06 single point with band energies (32 atoms, 3×3×3 k-mesh, bands at 3 k-points): 42 s on 16 vCPUs (AMD EPYC).", "HSE06 single point, 2 runs (cell with vacuum): 70 s (64 atoms, 4 k-points) and 3.9 min (160 atoms, 2 k-points) on 16 vCPUs (AMD EPYC).", "Together these used 25 vCPU-hours.", "These runs were for 3 cuts of its faces together."]}}